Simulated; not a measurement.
{"formula": "Sr4PaNp3N8", "space_group": "R-3m", "property": "Mössbauer parameters", "of": {"nucleus": "237Np"}, "method": {"name": "r²SCAN", "program": "dft", "known_error": "In our tests its isomer shifts missed 6 measured ones by 6 mm/s on average, of a range of 92."}, "notes": ["The parameters are for atoms at rest. They are calculated with harder PAW data than usual. Velocities are for the γ ray of 59.54 keV. The coupling is eQVzz, for the ground level's tabulated quadrupole moment Q of +3886 mb (Stone, IAEA, INDC(NDS)-0833, 2021).", "The isomer shift is against NpAl₂, from the density at the nucleus by a straight line that is fitted to the measured shifts of 6 sites. So few sites, of which only one is in a metal, make the known error itself unsure. The one of Np(VI) was missed by 16 mm/s when it was left out of the fit. We haven't compared this nucleus's calculated couplings with measured ones.", "Spin–orbit coupling is left out, which can move the gradients at and beside Pa and Np. In our tests it moved some heavy elements' by next to nothing, and Bi's in Bi₂Se₃ by over half.", "The gradients are those of the magnetic state, whose order, uneven filling of the orbitals or slight distortion can give a site a gradient or an asymmetry that the structure's symmetry forbids.", "The remaining notes are on the crystal's structure and ground state.", "Few compounds of Pa have been made, so a missing competing phase is likelier than usual.", "A partly filled 5f shell has several states in r²SCAN, and a calculation can end in one that is up to 0.1 eV per atom above the lowest, with another gap and another ranking of the magnetic orders. In our tests, r²SCAN's volumes for metals with moments on uranium, plutonium or americium ran from 6% too small to 15% too large.", "The ground state's moments on neptunium are the spins alone, without the orbital moments that spin–orbit coupling brings. The real moments on neptunium, and their order, may be quite different, and in many such metals they vanish.", "DFT can miss strong correlation in the 5f bands of protactinium and neptunium, so the real states at the Fermi level may be quite different.", "r²SCAN can give a metal moments that are too large, or that the real one lacks, and can choose the wrong order."], "structure": {"cell": {"a": 7.174, "c": 18.037}, "sites": [["Sr", "3a", 0, 0, 0], ["Sr", "9e", 0.5, 0, 0], ["Pa", "3b", 0, 0, 0.5], ["Np", "9d", 0.5, 0, 0.5], ["N", "6c", 0, 0, 0.2327], ["N", "18h", 0.1619, 0.8381, 0.5686]], "relaxed_in": "r²SCAN", "starting_structure": "a calculated one from the Alexandria database"}, "values": {"sites": {"Np": {"isomer_shift_mm_per_s": -5, "quadrupole_coupling_mm_per_s": null}}}, "ground_state": {"method": "r²SCAN", "program": "dft", "energy_above_hull_meV_per_atom": 5, "magnetic_order": "ferromagnetic"}, "notes_on_the_results": {"notes": ["At Np the calculation gives a quadrupole coupling eQVzz of +82.25 mm/s, from Vzz = +42.0 along c and η = 0.10, with Vzz in 10²¹ V/m².", "No quadrupole coupling is given as a value, since the f shell may be partly filled, and this calculation can't be relied on for which of its orbitals are filled.", "No hyperfine field is given, since at Np it usually comes mostly from the 5f electrons' orbital moment, which needs spin–orbit coupling.", "The remaining notes are on the crystal's structure and ground state.", "Spin–orbit coupling takes the ground state's density of states at the Fermi level from 0.24 to 0.32 per eV per atom."]}, "run_times": {"this_property": ["r²SCAN single point with electric field gradients, 2 runs (16 atoms, spin-polarised, 800 eV cutoff): 84 s (7×7×7 k-mesh) and 4.9 min (9×9×9 k-mesh) on 16 vCPUs."]}}